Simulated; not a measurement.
{"series": "Ta through openings in monolayer 1H-WSe₂", "what_changes": "the opening", "about": "These values are gathered from the members' own records, and the series may have further members that aren't given here. A pair of members is compared in the methods that have both. The methods disagree on it if two put it in opposite orders, each by more than any stated margin, and it's otherwise too close to tell if one is within that margin. Signs are counted likewise. A percentage is null where the mean size is within the margin. Agreement between methods doesn't show that they're right.", "quantities": [{"quantity": "the barrier for one neutral atom to pass through, from where it lands on the upper face (0 where it falls into the opening; a low one can hide a deep trap, as it leaves out the energy to get away), in eV", "methods_and_checks": ["Plane-wave PAW DFT in our DFT code, on a neutral, free-standing sheet. r²SCAN+rVV10 (in TaS₂ and NbS₂, rev-vdW-DF2) relaxed the minima and paths, which the learned potential PET-MAD-S 1.6 proposed, and the other functionals are single points at its structures. The barriers are unchecked, as we found no measured one for a metal's passage through a known opening. Against related measurements, mostly on supported sheets or bulk crystals, r²SCAN+rVV10 missed two of our marks. Taking a top under the free atom's energy plus 0.3 eV as passable, it gave 4 of 5 reported outcomes (3 of them inferred with DFT's help), but not the only one that was blocked, Au at bilayer silica. For K on graphene it gave a binding 46% (0.46 eV) stronger, and a height just over 7% lower, than those on graphite, against marks of 25% and 7%. It met our marks on 6 bond lengths in graphene's holes (1.2% off on average; 4 are EXAFS fits of N-doped carbon powders) and on adatoms' sites and magnetism (5 of 6 right, but not Co's site). The search can miss a lower path or minimum. A second one, with other random starts and twice the effort, moved 5 of 58 random cases' barriers by over 0.1 eV: one down by 0.4 eV (53%), and four up by 8 to 14%. Another learned potential led DFT to a barrier over 0.1 eV lower in 2 of 27 (by 4 to 5%), and to such a deeper minimum in 1 of 28 (by 7% of its binding). Cells about twice as large moved 10 barriers by 0.05 eV on average (1.5% of their mean, but 45% of the smallest), and their binding energies by up to 7%, though the cases that depend most on the k-mesh weren't among them. In 4 cases VASP, on the same structures, differed by up to 0.02 eV in the barrier (at most 8%) and up to 0.13 eV in the binding energy (29% of that one)."], "members": [{"member": "O in place of one Se of the upper face", "note": "From below the atom can stop at a height of -3.6 Å, but a way that never rises more than 0.1 eV above that leads on to a minimum that is 0.54 eV lower, in r²SCAN+rVV10 on the coarser k-mesh. So that minimum is taken as the landing. A trap lies on the path, out of which the atom has to climb about 3.3 eV in r²SCAN+rVV10, more than the barrier from above. On the way from below the atom meets a trap, out of which it has to climb about 2.3 eV in r²SCAN+rVV10, more than the barrier from that side. The highest hop stays outside the sheet, on one face, so the crossing itself is easier than the barrier. In r²SCAN+rVV10 the cell's moment is 1 μB at the upper landing and 3 at the top, so the barrier assumes that the spin changes freely on the way.", "r²SCAN+rVV10": 2.0, "HSE06+rVV10": 2.14, "rev-vdW-DF2": 2.07, "RPBE": 1.69}, {"member": "no defect", "note": "A trap lies on the path, out of which the atom has to climb about 3.5 eV in r²SCAN+rVV10, more than the barrier from above. The highest hop stays outside the sheet, on one face, so the crossing itself is easier than the barrier. In r²SCAN+rVV10 the cell's moment is 5 μB at the upper landing and 3 at the top, so the barrier assumes that the spin changes freely on the way.", "r²SCAN+rVV10": 0.41, "HSE06+rVV10": 0.37, "rev-vdW-DF2": 0.31, "RPBE": 0.36}, {"member": "one Se vacancy in the upper face", "note": "On the way from below the atom meets a trap, out of which it has to climb about 2.6 eV in r²SCAN+rVV10, more than the barrier from that side. In r²SCAN+rVV10 the cell's moment is 1 μB at the upper landing and 3 at the top, so the barrier assumes that the spin changes freely on the way.", "r²SCAN+rVV10": 4.37, "HSE06+rVV10": 4.51, "rev-vdW-DF2": 4.68, "RPBE": 4.25}, {"member": "one W vacancy", "note": "From above the atom relaxes as far as it does from below, so no barrier was found on the way in. What holds it back is the depth of its minimum. In r²SCAN+rVV10 the opening holds the atom 12.6 eV more tightly than the perfect sheet does, so getting away costs more than passing.", "r²SCAN+rVV10": 0.0}, {"member": "two Se vacancies, one in each face and as close as they can be", "note": "In r²SCAN+rVV10 the opening holds the atom 4.0 eV more tightly than the perfect sheet does, so getting away costs more than passing.", "r²SCAN+rVV10": 2.16, "HSE06+rVV10": 1.98, "rev-vdW-DF2": 2.29, "RPBE": 2.38}, {"member": "two neighbouring Se vacancies in the upper face", "note": "On the way from below the atom meets a trap, out of which it has to climb about 2.0 eV in r²SCAN+rVV10, more than the barrier from that side. A negative barrier means that those single points put the top's structure under the landing's, so that they show no barrier at that structure. In r²SCAN+rVV10 the cell's moment is 1 μB at the upper landing and 3 at the top, so the barrier assumes that the spin changes freely on the way.", "r²SCAN+rVV10": 4.76, "HSE06+rVV10": 5.0, "rev-vdW-DF2": 4.77, "RPBE": 4.49}, {"member": "a vacancy of one W and three of its Se neighbours (cut from the upper face)", "note": "A negative barrier means that those single points put the top's structure under the landing's, so that they show no barrier at that structure. In r²SCAN+rVV10 the opening holds the atom 7.5 eV more tightly than the perfect sheet does, so getting away costs more than passing.", "r²SCAN+rVV10": 0.06, "HSE06+rVV10": 0.12, "rev-vdW-DF2": 0.01, "RPBE": -0.04}, {"member": "two neighbouring empty Se columns", "note": "In r²SCAN+rVV10 the opening holds the atom 5.2 eV more tightly than the perfect sheet does, so getting away costs more than passing.", "r²SCAN+rVV10": 1.29, "HSE06+rVV10": 1.3, "rev-vdW-DF2": 1.27, "RPBE": 1.38}, {"member": "a vacancy of one W and all its six Se neighbours", "note": "In r²SCAN+rVV10 the opening holds the atom 7.7 eV more tightly than the perfect sheet does, so getting away costs more than passing. The finer k-mesh moved r²SCAN+rVV10's barrier from 0.86 to 0.74 eV, so it probably depends on the cell's size too. On that mesh the guest leaves a band partly filled, which at this coverage costs an energy that a lone atom wouldn't pay. ", "r²SCAN+rVV10": 0.74, "HSE06+rVV10": 0.46, "rev-vdW-DF2": 0.51, "RPBE": 0.66}], "agreement": {"margin": 0.1, "all methods": {"on_each_member's_sign": {"agree": 7, "disagree": 0, "too_close_to_tell": 1}, "on_each_pair's_order": {"agree": 25, "disagree": 1, "too_close_to_tell": 2}}, "HSE06+rVV10 against r²SCAN+rVV10": {"on_each_member's_sign": {"agree": 7, "disagree": 0, "too_close_to_tell": 1}, "on_each_pair's_order": {"agree": 26, "disagree": 1, "too_close_to_tell": 1}, "mean_difference": 0.0112, "mean_absolute_difference_as_percent_of_the_mean_size": 6.9, "mean_absolute_difference_in_changes_between_members_as_percent_of_their_mean_size": 10.1}, "rev-vdW-DF2 against r²SCAN+rVV10": {"on_each_member's_sign": {"agree": 7, "disagree": 0, "too_close_to_tell": 1}, "on_each_pair's_order": {"agree": 27, "disagree": 0, "too_close_to_tell": 1}, "mean_difference": 0.015, "mean_absolute_difference_as_percent_of_the_mean_size": 5.8, "mean_absolute_difference_in_changes_between_members_as_percent_of_their_mean_size": 9.2}, "RPBE against r²SCAN+rVV10": {"on_each_member's_sign": {"agree": 7, "disagree": 0, "too_close_to_tell": 1}, "on_each_pair's_order": {"agree": 28, "disagree": 0}, "mean_difference": -0.0775, "mean_absolute_difference_as_percent_of_the_mean_size": 7.9, "mean_absolute_difference_in_changes_between_members_as_percent_of_their_mean_size": 10.0}}}, {"quantity": "the atom's binding energy in the deepest minimum that was found at the opening with the sheet's atoms in their places, from the free atom (positive where it binds), in eV", "methods_and_checks": ["Plane-wave PAW DFT in our DFT code, on a neutral, free-standing sheet. r²SCAN+rVV10 (in TaS₂ and NbS₂, rev-vdW-DF2) relaxed the minima and paths, which the learned potential PET-MAD-S 1.6 proposed, and the other functionals are single points at its structures. The barriers are unchecked, as we found no measured one for a metal's passage through a known opening. Against related measurements, mostly on supported sheets or bulk crystals, r²SCAN+rVV10 missed two of our marks. Taking a top under the free atom's energy plus 0.3 eV as passable, it gave 4 of 5 reported outcomes (3 of them inferred with DFT's help), but not the only one that was blocked, Au at bilayer silica. For K on graphene it gave a binding 46% (0.46 eV) stronger, and a height just over 7% lower, than those on graphite, against marks of 25% and 7%. It met our marks on 6 bond lengths in graphene's holes (1.2% off on average; 4 are EXAFS fits of N-doped carbon powders) and on adatoms' sites and magnetism (5 of 6 right, but not Co's site). The search can miss a lower path or minimum. A second one, with other random starts and twice the effort, moved 5 of 58 random cases' barriers by over 0.1 eV: one down by 0.4 eV (53%), and four up by 8 to 14%. Another learned potential led DFT to a barrier over 0.1 eV lower in 2 of 27 (by 4 to 5%), and to such a deeper minimum in 1 of 28 (by 7% of its binding). Cells about twice as large moved 10 barriers by 0.05 eV on average (1.5% of their mean, but 45% of the smallest), and their binding energies by up to 7%, though the cases that depend most on the k-mesh weren't among them. In 4 cases VASP, on the same structures, differed by up to 0.02 eV in the barrier (at most 8%) and up to 0.13 eV in the binding energy (29% of that one)."], "members": [{"member": "O in place of one Se of the upper face", "note": "In r²SCAN+rVV10 a minimum with an atom of the sheet out of its place lies 1.82 eV deeper.", "r²SCAN+rVV10": 3.87, "HSE06+rVV10": 3.91, "rev-vdW-DF2": 3.93, "RPBE": 2.94}, {"member": "no defect", "note": "In r²SCAN+rVV10 a minimum with an atom of the sheet out of its place lies 2.36 eV deeper.", "r²SCAN+rVV10": 2.63, "HSE06+rVV10": 2.59, "rev-vdW-DF2": 2.76, "RPBE": 1.9}, {"member": "one Se vacancy in the upper face", "r²SCAN+rVV10": 6.14, "HSE06+rVV10": 6.24, "rev-vdW-DF2": 6.06, "RPBE": 5.09}, {"member": "one W vacancy", "r²SCAN+rVV10": 14.54, "HSE06+rVV10": 15.2, "rev-vdW-DF2": 14.05, "RPBE": 13.11}, {"member": "two Se vacancies, one in each face and as close as they can be", "r²SCAN+rVV10": 6.03, "HSE06+rVV10": 6.23, "rev-vdW-DF2": 5.98, "RPBE": 5.01}, {"member": "two neighbouring Se vacancies in the upper face", "r²SCAN+rVV10": 6.95, "HSE06+rVV10": 7.05, "rev-vdW-DF2": 6.87, "RPBE": 5.92}, {"member": "a vacancy of one W and three of its Se neighbours (cut from the upper face)", "r²SCAN+rVV10": 9.51, "HSE06+rVV10": 9.62, "rev-vdW-DF2": 9.48, "RPBE": 8.82}, {"member": "two neighbouring empty Se columns", "r²SCAN+rVV10": 7.2, "HSE06+rVV10": 7.41, "rev-vdW-DF2": 7.03, "RPBE": 6.04}, {"member": "a vacancy of one W and all its six Se neighbours", "note": "The finer k-mesh moved r²SCAN+rVV10's barrier from 0.86 to 0.74 eV, so it probably depends on the cell's size too. On that mesh the guest leaves a band partly filled, which at this coverage costs an energy that a lone atom wouldn't pay. ", "r²SCAN+rVV10": 9.66, "HSE06+rVV10": 9.27, "rev-vdW-DF2": 9.54, "RPBE": 9.06}], "agreement": {"margin": 0.1, "all methods": {"on_each_member's_sign": {"agree": 9, "disagree": 0}, "on_each_pair's_order": {"agree": 34, "disagree": 1, "too_close_to_tell": 1}}, "HSE06+rVV10 against r²SCAN+rVV10": {"on_each_member's_sign": {"agree": 9, "disagree": 0}, "on_each_pair's_order": {"agree": 34, "disagree": 1, "too_close_to_tell": 1}, "mean_difference": 0.11, "mean_absolute_difference_as_percent_of_the_mean_size": 2.8, "mean_absolute_difference_in_changes_between_members_as_percent_of_their_mean_size": 7.2}, "rev-vdW-DF2 against r²SCAN+rVV10": {"on_each_member's_sign": {"agree": 9, "disagree": 0}, "on_each_pair's_order": {"agree": 34, "disagree": 0, "too_close_to_tell": 2}, "mean_difference": -0.0922, "mean_absolute_difference_as_percent_of_the_mean_size": 1.8, "mean_absolute_difference_in_changes_between_members_as_percent_of_their_mean_size": 4.6}, "RPBE against r²SCAN+rVV10": {"on_each_member's_sign": {"agree": 9, "disagree": 0}, "on_each_pair's_order": {"agree": 35, "disagree": 0, "too_close_to_tell": 1}, "mean_difference": -0.96, "mean_absolute_difference_as_percent_of_the_mean_size": 13.0, "mean_absolute_difference_in_changes_between_members_as_percent_of_their_mean_size": 7.5}}}]}